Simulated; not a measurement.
{"formula": "SrMo(BO3)2", "space_group": "R-3", "property": "band gap", "method": {"name": "HSE06, without phonons or spin–orbit coupling", "program": "our DFT code", "known_error": "In our one test on a magnet of a 4d or 5d metal HSE06's gap was about 2 eV wider than the measured one, and in 44 magnetic insulators of 3d metals it missed by 0.7 eV on average."}, "notes": ["Those differ slightly, which adds to the error of any difference between the runs, and can by itself fail a check.", "The least direct gap is taken within one spin.", "HSE06's band edges were sought on its k-mesh, at points where the ground state's bands lie at or near their edges, and where its own levels pointed to a narrower gap. So a place that symmetry doesn't fix is usually taken from those bands, and is only rough.", "An atomic sphere holds only a third to three quarters of a 4d or 5d ion's spin.", "Coordinates of k are in the reciprocal axes of the conventional cell.", "The remaining notes are on the crystal's structure and ground state.", "The gap in r²SCAN+U may be too narrow, but a U on Mo or W can also open a gap in a crystal that is really a metal.", "r²SCAN+U can choose the wrong magnetic order, or give one to a crystal that really has none."], "caution": "Some of these results are doubtful; see the notes after them.", "values": {"band_gap_eV": 1.73, "gap_type": "indirect", "valence_top_at": "zone-boundary point k = (0.5, 0, 0.5)", "conduction_bottom_at": "Γ", "least_direct_gap_eV": 2.08, "least_direct_gap_at": "near k = (0.31, 0, 0.44)", "sizes_of_the_largest_moments_within_atomic_spheres_μB": {"Mo": 1.16}}, "structure": {"cell": {"a": 4.938, "c": 16.734}, "sites": [["Sr", "3a", 0, 0, 0], ["Mo", "3b", 0, 0, 0.5], ["B", "6c", 0, 0, 0.2363], ["O", "18f", 0.034, 0.4151, 0.9053]], "relaxed_in": "r²SCAN+U (U = 2.7 eV on Mo)", "starting_structure": "a calculated one from the Alexandria database"}, "ground_state": {"method": "r²SCAN+U", "program": "our DFT code", "energy_above_hull_meV_per_atom": 39, "band_gap_eV": 1.4, "magnetic_order": "ferromagnetic", "kind_of_order_is_decided_in_this_method": false}, "repeats": [{"of": "a hybrid functional", "report": ["VASP repeated HSE06 on the ground state's structure, at the same band edges, and found a gap of 1.73 eV. It ran on a coarse k-mesh. Its gap is corrected by the change in our DFT code's from that mesh to a finer one, which is under 0.01 eV and is included in that figure.", "Moments in HSE06: Mo 1.16 (1.18 before) μB, with a net moment of 2.00 μB per formula unit."], "run_times": {"this_calculation": ["Our DFT code, HSE06 single point with band energies (10 atoms, 25 k-points, bands at 3 k-points, spin-polarised): 12 s on 16 vCPUs (AMD EPYC)."]}}], "notes_on_the_results": {"notes": ["Both edges belong to the majority spin.", "HSE06 can hold up moments and open a false gap in a compound of a 4d or 5d metal that is really a metal, as many ruthenates and molybdates are.", "The remaining notes are on the crystal's structure and ground state.", "The magnetic order is undecided, since the lowest states are too close to rank with confidence.", "The gap depends on the order: in r²SCAN+U and on the same k-points, another state, with opposed spins and no net moment, has a gap that is 0.10 eV wider."]}, "run_times": {"this_property": ["Our DFT code, HSE06 single point with band energies (10 atoms, 81 k-points, bands at 4 k-points, spin-polarised): 28 s on 16 vCPUs (AMD EPYC).", "Our DFT code, PBEsol+U single point, 2 runs (10 atoms, 25 k-points, spin-polarised): 5 s each on 4 vCPUs (AMD EPYC).", "Our DFT code, PBEsol+U search for the lowest filling of the orbitals (10 atoms, 25 k-points, spin-polarised, light settings): 15 s on 4 vCPUs (AMD EPYC).", "Our DFT code, HSE06 single point with band energies (10 atoms, 81 k-points, bands at 4 k-points, spin-polarised): 75 s on 16 vCPUs (AMD EPYC).", "Together these used 29 vCPU-minutes."]}}